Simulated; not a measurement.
{"formula": "LaYCo8B2", "space_group": "P6/mmm", "property": "plasma frequency and Fermi velocity", "method": {"name": "r²SCAN", "program": "The DFT code and BoltzTraP2 26.3.1", "known_error": "In our tests on 28 metals, its plasma frequencies missed the measured ones by 13% in the median and were mostly too high, most of all in the magnets Fe and FeSn, at 1.7 and 2.6 times the measured."}, "notes": ["BoltzTraP2 interpolated the bands from 596 irreducible k-points. The sums over the Fermi surface are at 300 K, without spin–orbit coupling. The plasma frequency is Drude's, unscreened. All electrons are taken to have one mean free path λ, which isn't calculated. Correlations that make electrons heavier are left out.", "These are the figures of the magnetic order that is given, and can change much with that order.", "The remaining notes are on the crystal's structure and ground state.", "r²SCAN puts the magnetic metals Cr, Fe and Co too low in energy beside many of their compounds, so one that has been made can seem unstable, most of all where that element is among its competing phases.", "r²SCAN can give a metal moments that are too large, or that the real one lacks, and can choose the wrong order."], "caution": "The crystal's structure or ground state is in some doubt; see the notes after the results.", "values": {"plasma_frequency_eV": 3.04, "rms_fermi_velocity_1e5_m_per_s": 3.08, "resistivity_times_mean_free_path_1e-16_ohm_m2": 19.4, "lowest_plasma_frequency_eV": 2.52, "highest_plasma_frequency_eV": 3.86, "resistivity_times_mean_free_path_along_best_axis_1e-16_ohm_m2": 15.7, "resistivity_times_mean_free_path_along_worst_axis_1e-16_ohm_m2": 22.0, "spin_polarisation_of_current_percent": 33}, "structure": {"cell": {"a": 5.074, "c": 6.805}, "sites": [["La", "1a", 0, 0, 0], ["Y", "1b", 0, 0, 0.5], ["Co", "2c", "1/3", "2/3", 0], ["Co", "6i", 0.5, 0, 0.2905], ["B", "2d", "1/3", "2/3", 0.5]], "relaxed_in": "r²SCAN", "starting_structure": "a calculated one from the Materials Project"}, "ground_state": {"method": "r²SCAN", "program": "dft", "energy_above_hull_meV_per_atom": 75, "magnetic_order": "ferromagnetic"}, "notes_on_the_results": {"notes": ["The plasma frequency is 2.52 eV in the ab plane and 3.86 along c, with a root mean square of 3.04.", "The resistivity times λ is 22.0 × 10⁻¹⁶ Ω m² in the ab plane and 15.7 along c, with a harmonic mean of 19.4.", "The mean plasma frequency is 2.48 eV for the majority spin and 1.75 eV for the minority spin, which add in squares. In these sums the two spins have 0.14 and 0.33 states per eV and atom, with root-mean-square velocities of 4.63 and 2.12 × 10⁵ m/s. With one relaxation time, the current's spin polarisation is 33%, in favour of the majority spin.", "The remaining notes are on the crystal's structure and ground state.", "In its magnetic order, a distortion strains the crystal by up to 1.4% and shifts atoms by up to 0.02 Å, which is averaged out in the structure that is given.", "The search for the ground state has two passes, and its times and messages cover both. That descent is used where it ends clearly lower. The competing phases had no such descent, so a magnetic one may have a lower state too, which would raise the crystal against it.", "The filling of the orbitals can lower the symmetry, and so split sites and k-points that would be equivalent. The space group, polarity and names of k-points here are those of the structure with any slight distortion averaged out. To within 0.01 Å, the relaxed atoms themselves have the space group Cmmm."]}, "run_times": {"this_property": ["r²SCAN single point with band energies, 6 runs (12 atoms, 576 k-points, spin-polarised): from 2.2 min (bands at 320 k-points) to 4.1 min (bands at 232 k-points) on 4 vCPUs (Intel Xeon), summing to 18 min.", "BoltzTraP2, band interpolation and Boltzmann transport, 3 runs (12 atoms): from 10 s (19 bands, 596 irreducible k-points) to 12 s (18 bands, 90 irreducible k-points) on 4 vCPUs (AMD EPYC), summing to 33 s.", "Together these used 74 vCPU-minutes."]}}